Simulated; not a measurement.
{"formula": "WIrB4", "space_group": "P-6m2", "property": "orbital make-up of the electronic states", "method": {"name": "r²SCAN, with Löwdin's projections of the states", "program": "our DFT code", "known_error": "In our tests on 61 crystals, our DFT code and VASP agreed within 0.05 eV on a centre and 1 point on a share nine times in ten, but another choice of orbitals often changes a share by 10 to 60% of itself, and typically moves a centre by 0.1 eV, or by 0.3 for an early metal's d and 0.7 for a metal's p."}, "notes": ["Our DFT code projects the states on free atoms' orbitals, made orthogonal by Löwdin's method, and our own script averages over energy, so counts and shares are approximate.", "A shell's centre is the mean energy of the middle 80% of its filled states, over all its element's atoms, and its marks are the means around their 10% and 90% points. Its count includes its share of the bonds, so a formally empty shell has one too.", "Energies are from the Fermi level, and states are counted down to −12 eV, or −17 for W 5d and B 2p. A shell may have gaps between its marks, so its centre is a mean and needn't be a level. Weight in a distant band can pull a mark far out, and the centre too.", "Densities of states are of both spins, and are converged to about 5%, except beside narrow peaks and in dips. Those at the Fermi level are averaged over about 0.1 eV, so beside a steep edge they take in its tail.", "The rest of the states lies in shells that aren't named, such as most elements' outer s, or in no orbital, as between the atoms. Most metals' empty p shells aren't projected on, so their neighbours' counts and shares take in part of that weight.", "These states are calculated without spin–orbit coupling, which would split Ir 5d and W 5d."], "values": {"filled_shells": {"W 5d": {"electrons_per_atom": 4.9, "centre_eV": -3.41, "lower_mark_eV": -7.5, "upper_mark_eV": -0.8}, "Ir 5d": {"electrons_per_atom": 7.6, "centre_eV": -4.63, "lower_mark_eV": -8.1, "upper_mark_eV": -1.1}, "B 2p": {"electrons_per_atom": 2.5, "centre_eV": -5.29, "lower_mark_eV": -10.3, "upper_mark_eV": -1.7}}, "states_at_the_fermi_level_per_eV_per_atom": 0.31, "mean_states_per_eV_per_atom_in_ranges_from_the_fermi_level": {"−1.5 to 0 eV": 0.33, "−0.3 to 0 eV": 0.3, "0 to 0.3 eV": 0.33, "0 to 1.5 eV": 0.26}, "shares_at_the_fermi_level_percent": {"Ir 5d": 44, "B 2p": 29, "W 5d": 21, "the rest": 6}, "states_at_the_fermi_level_per_eV_per_atom_of_its_element": {"W 5d": 0.39, "Ir 5d": 0.81, "B 2p": 0.13}}, "structure": {"cell": {"a": 2.954, "c": 7.444}, "sites": [["W", "1a", 0, 0, 0], ["Ir", "1d", "1/3", "2/3", 0.5], ["B", "2g", 0, 0, 0.2965], ["B", "2h", "1/3", "2/3", 0.2052]], "relaxed_in": "r²SCAN", "starting_structure": "a calculated one, made by putting other elements into a structure from the Materials Project or the Crystallography Open Database and relaxing it with the learned potential PET-OMat"}, "ground_state": {"method": "r²SCAN", "program": "our DFT code", "energy_above_hull_meV_per_atom": 59, "magnetic_order": "none"}, "notes_on_the_results": {"notes": ["Within 1.5 eV of the Fermi level the density of states, per eV and atom and averaged over about 0.1 eV, is highest (0.46) at −1.30 eV. Within 1.5 eV of the Fermi level it is lowest (0.15) at +0.70 eV."]}, "run_times": {"this_property": ["Our DFT code, r²SCAN single point with density of states (6 atoms, 980 k-points, 6,084-point k-mesh for the density of states): 22 s on 4 vCPUs (AMD EPYC)."]}}